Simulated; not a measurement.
{"formula": "Nb6VRh", "space_group": "Pm-3", "property": "electric field gradients and quadrupole couplings", "method": {"name": "r²SCAN", "program": "dft", "known_error": "In our tests on 74 crystals, none a known magnet or with a U, 83 quadrupole couplings lay typically 10% from the measured ones, but small ones can be far off, and in four salts with nearly degenerate d orbitals Fe's Mössbauer splittings were mostly 1.6 to 3 times too large."}, "notes": ["The gradients are for atoms at rest. Vzz is the tensor's principal value of largest size. A coupling is the size of eQVzz/h, for the isotope's tabulated quadrupole moment Q (Stone, IAEA, INDC(NDS)-0833, 2021).", "The gradients are those of the magnetic state, whose order, uneven filling of the orbitals or slight distortion can give a site a gradient or an asymmetry that the structure's symmetry forbids. Where it makes a site's atoms differ, the largest is given. An NQR line leaves out the hyperfine field of that order, which would split it.", "The remaining notes are on the crystal's structure and ground state.", "r²SCAN can give a metal moments that are too large, or that the real one lacks, and can choose the wrong order."], "structure": {"cell": {"a": 5.161}, "sites": [["Nb", "6f", 0.2499, 0, 0.5], ["V", "1a", 0, 0, 0], ["Rh", "1b", 0.5, 0.5, 0.5]], "relaxed_in": "r²SCAN", "starting_structure": "a calculated one from the Alexandria database"}, "values": {"sites": {"Nb": {"Vzz_1e21_V_per_m2": 12.6, "asymmetry": 0.02, "Vzz_axis": "along ⟨100⟩ (towards a neighbouring Nb)", "isotope": "93Nb", "quadrupole_coupling_size_MHz": 97.5, "highest_NQR_line_MHz": 16.2}, "V": {"Vzz_1e21_V_per_m2": 0.0}, "Rh": {"Vzz_1e21_V_per_m2": 0.0}}}, "ground_state": {"method": "r²SCAN", "program": "dft", "energy_above_hull_meV_per_atom": 35, "magnetic_order": "ferromagnetic"}, "notes_on_the_results": {"notes": ["Among the atoms of Nb, Vzz lies along 3 different directions.", "By Löwdin's projections, Nb's d orbitals hold 4.35 electrons, and dxy + dx²−y² − (dxz + dyz)/2 − dz² is −0.30, with z along the axis of Vzz. These counts move charge from anions to cations, so they compare only between sites with like neighbours, and to about 0.03 electron. A positive imbalance makes Vzz more positive, but uneven p orbitals, which aren't counted, often outweigh it."]}, "run_times": {"this_property": ["r²SCAN single point with electric field gradients, 2 runs (8 atoms, spin-polarised): 29 s (1,372 k-points) and 48 s (2,662 k-points) on 16 vCPUs (Intel Xeon).", "r²SCAN single point (8 atoms, 1,024 k-points, spin-polarised): 1.8 min on 4 vCPUs (Intel Xeon).", "Together these used 28 vCPU-minutes."]}}